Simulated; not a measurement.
{"formula": "Mg8B5N10I", "space_group": "Imma", "property": "orbital make-up of the electronic states", "method": {"name": "r²SCAN, with Löwdin's projections of the states", "program": "our DFT code", "known_error": "In our tests on 61 crystals, our DFT code and VASP agreed within 0.05 eV on a centre and 1 point on a share nine times in ten, but another choice of orbitals often changes a share by 10 to 60% of itself, and typically moves a centre by 0.1 eV, or by 0.3 for an early metal's d and 0.7 for a metal's p."}, "notes": ["Our DFT code projects the states on free atoms' orbitals, made orthogonal by Löwdin's method, and our own script averages over energy, so counts and shares are approximate.", "A shell's centre is the mean energy of the middle 80% of its filled states, over all its element's atoms, and its marks are the means around their 10% and 90% points. Its count includes its share of the bonds, so a formally empty shell has one too.", "What a shell has below the lowest energy that is counted, as in the 2s bands of N, O and F, is left out, so its count can be short.", "Energies are from the valence-band top, and states are counted down to −12 eV. A shell may have gaps between its marks, so its centre is a mean and needn't be a level. Weight in a distant band can pull a mark far out, and the centre too.", "The shares of the highest filled and the lowest empty state are means over any states that are degenerate with them. Those within 0.3 eV can differ, since a flatter band nearby can outweigh that state.", "These states are calculated without spin–orbit coupling, which would split I 5p.", "The remaining notes are on the crystal's structure and ground state.", "The gap in r²SCAN is typically 20 to 30% too narrow, by our tests."], "caution": "Some of these results are doubtful; see the notes after them.", "structure": {"cell": {"a": 9.347, "b": 13.526, "c": 11.18}, "sites": [["Mg", "8f", 0.2487, 0, 0], ["Mg", "8g", 0.25, 0.0657, 0.25], ["Mg", "8g", 0.25, 0.6452, 0.25], ["Mg", "8i", 0.2039, 0.25, 0.0252], ["B", "4e", 0, 0.25, 0.8463], ["B", "8h", 0, 0.0443, 0.6481], ["B", "8h", 0, 0.1138, 0.0994], ["N", "8i", 0.1425, 0.25, 0.8492], ["N", "16j", 0.1424, 0.0432, 0.65], ["N", "16j", 0.1431, 0.1152, 0.0972], ["I", "4e", 0, 0.25, 0.4031]], "relaxed_in": "r²SCAN", "starting_structure": "a measured one from the Crystallography Open Database"}, "values": {"filled_shells": {"B 2p": {"electrons_per_atom": 1.4, "centre_eV": -3.08, "lower_mark_eV": -4.3, "upper_mark_eV": -2.1}, "N 2p": {"electrons_per_atom": 4.6, "centre_eV": -2.47, "lower_mark_eV": -4.6, "upper_mark_eV": -0.5}, "I 5p": {"electrons_per_atom": 5.7, "centre_eV": -1.59, "lower_mark_eV": -3.1, "upper_mark_eV": -1.1}}, "shares_within_0.3_eV_of_the_valence_band_top_percent": {"N 2p": 96, "the rest": 3}, "shares_within_0.3_eV_of_the_conduction_band_bottom_percent": {"N 2p": 2, "B 2p": 2, "I 5p": 1, "the rest": 95}, "shares_of_the_highest_filled_state_percent": {"N 2p": 97, "the rest": 2}, "shares_of_the_lowest_empty_state_percent": {"B 2p": 2, "N 2p": 1, "the rest": 98}}, "ground_state": {"method": "r²SCAN", "program": "our DFT code", "energy_above_hull_meV_per_atom": 13, "magnetic_order": "none"}, "notes_on_the_results": {"notes": ["The rest of the states lies in shells that aren't named, such as most elements' outer s, or in no orbital, as between the atoms. At the conduction-band bottom it is so large that the named shells are a poor description. Most metals' empty p shells aren't projected on, so their neighbours' counts and shares take in part of that weight."]}, "run_times": {"this_property": ["Our DFT code, r²SCAN single point with density of states (48 atoms, 4×4×4 k-mesh, 8×8×8 k-mesh for the density of states): 2.1 min on 16 vCPUs (AMD EPYC)."]}}